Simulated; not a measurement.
{"formula": "Li2ZnSnSe4", "space_group": "Pc", "property": "relaxed structure and ground state", "method": {"name": "LAK", "program": "VASP 6.6.1", "in_general": "The crystal is relaxed with density functional theory in VASP, a plane-wave PAW code, using LAK, a meta-GGA functional, with spin. DFT starts from a learned potential's guess (PET-MAD or PET-OMat) where that lies near the starting structure, and from the starting structure too where the guess goes far. A few collinear magnetic orders are tried wherever a moment survives, and the relaxation keeps the starting symmetry unless such an order lowers it. All this is at 0 K, for perfectly ordered crystals, without zero-point energy, spin–orbit coupling, a Hubbard U or long-range dispersion forces. VASP gives the energies, forces and stresses, and our own optimiser moves the atoms and the cell, with the stress corrected for the finite cutoff."}, "caution": "Some of these results are doubtful; see the notes after them.", "structure": {"cell": {"a": 6.838, "b": 7.174, "c": 10.87, "beta": 128.92}, "sites": [["Li", "2a", 0, 0.16, 0], ["Li", "2a", 0.2487, 0.334, 0.7519], ["Zn", "2a", 0.7445, 0.3248, 0.2481], ["Sn", "2a", 0.4979, 0.1734, 0.5013], ["Se", "2a", 0.1163, 0.1809, 0.4962], ["Se", "2a", 0.381, 0.3297, 0.2508], ["Se", "2a", 0.6246, 0.1652, 0.0057], ["Se", "2a", 0.8668, 0.3453, 0.7491]], "relaxed_in": "LAK", "starting_structure": "a measured one from the Crystallography Open Database", "before_relaxation": {"space_group": "Pc", "cell": {"a": 6.685, "b": 7.03, "c": 10.671, "beta": 128.74}, "sites": [["Li", "2a", 0, 0.159, 0], ["Li", "2a", 0.262, 0.3307, 0.766], ["Zn", "2a", 0.7396, 0.3249, 0.248], ["Sn", "2a", 0.4905, 0.1733, 0.4991], ["Se", "2a", 0.1115, 0.1819, 0.4969], ["Se", "2a", 0.3713, 0.329, 0.2493], ["Se", "2a", 0.6181, 0.165, 0.0036], ["Se", "2a", 0.8616, 0.343, 0.7473]]}}, "values": {"volume_Å3_per_atom": 25.93, "density_g_per_cm3": 4.11, "formation_energy_eV_per_atom": -0.955, "band_gap_eV": 2.25, "least_direct_gap_eV": 2.25, "magnetic_order": "none"}, "measured": ["Measured at an unlisted temperature: a = 6.685 Å, b = 7.030 Å, c = 10.671 Å and β = 128.74° (Zhang et al., Dalton Transactions, 2015; COD 7035178). The relaxed volume is 6.1% larger. In the measured cell, the relaxed fractional coordinates put every atom within 0.12 Å of its measured place."], "notes_on_the_results": {"notes": ["Relaxed Li₂ZnSnSe₄: space group Pc, 16 atoms in the primitive cell, 25.93 Å³ per atom, 4.11 g/cm³", "Neighbours: Li1 and Li2 have 4 Se at 2.57 to 2.63 Å [LiSe₄ tetrahedron, angles 106 to 113°]. Zn has 4 Se (2 at 2.49, 1 at 2.50 and 1 at 2.51 Å) [ZnSe₄ tetrahedron, angles 106 to 113°]. Sn has 4 Se (1 at 2.56, 2 at 2.57 and 1 at 2.58 Å) [SnSe₄ tetrahedron]. Se1, Se2, Se3 and Se4 have 1 Zn at 2.49 to 2.51 Å, 2 Li at 2.57 to 2.63 Å and 1 Sn at 2.56 to 2.58 Å.", "Formation energy: −0.955 eV per atom, from bcc Li (space group Im-3m), hcp Zn (space group P6_3/mmc), grey Sn (space group Fd-3m) and trigonal Se (space group P3_121).", "Magnetism: no moments survive from a start with parallel spins.", "Band gap (LAK): 2.25 eV, direct, at Γ.", "With the PAW file Sn_sv_GW, LAK's forces can be rough on this run's grid, so the atoms' positions and the cell may be slightly off, and with them the gap and its edges' k-points."], "on_the_method": {"caveats": ["With the PAW file Sn_sv_GW, LAK's forces can be rough on this run's grid, so the atoms' positions and the cell may be slightly off, and with them the gap and its edges' k-points."]}}, "run_times": {"this_calculation": ["VASP, LAK single point (16 atoms, 12 k-points, spin-polarised, light settings): 6.7 min on 4 vCPUs (AMD EPYC).", "VASP, LAK single point (16 atoms, 54 k-points): 6.0 min on 16 vCPUs (AMD EPYC).", "The learned potential PET-OMat, finite-difference Hessian to precondition DFT's relaxation (16 atoms): 11 s on 4 vCPUs (Intel Xeon).", "VASP, LAK relaxation (16 atoms, 12 k-points, 8 steps): 16 min on 16 vCPUs (AMD EPYC).", "VASP, LAK single point with band energies (16 atoms, 24 k-points, bands at 94 k-points): 12 min on 16 vCPUs (AMD EPYC).", "Together these used 9.5 vCPU-hours."]}}